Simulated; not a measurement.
{"formula": "La8RhGa2", "space_group": "C2/m", "property": "Bader charges", "method": {"name": "r²SCAN, with Bader's analysis of the density", "program": "our DFT code", "known_error": "In our tests on over 100 crystals, our DFT code's and VASP's mean charges of an element differed by 0.01 e in the median, and by about 0.3 e at most, in perchlorates, where our DFT code's match a calculation with all the electrons."}, "notes": ["Sites are numbered by element in the order of the structure's list, and are given only where an element's atoms differ by 0.05 e or more.", "A Bader charge is not an oxidation state: in a salt it's usually smaller, and in an alloy it also counts how the atoms share the space.", "Our own script averages the atoms' charges, and gives any maximum of the density on a bond between two like atoms of a non-metal or metalloid to those atoms.", "Electrons between the atoms, as in an electride, count as an atom's unless the density has a maximum there."], "structure": {"cell": {"a": 19.347, "b": 5.17, "c": 6.885, "beta": 105.45}, "sites": [["La", "4i", 0.0897, 0, 0.4353], ["La", "4i", 0.1562, 0, 0.9586], ["La", "4i", 0.2866, 0, 0.714], ["La", "4i", 0.4804, 0, 0.2034], ["Rh", "2a", 0, 0, 0], ["Ga", "4i", 0.3193, 0, 0.2822]], "relaxed_in": "r²SCAN", "starting_structure": "a calculated one from the Alexandria database"}, "values": {"mean_charges_e": {"La": 0.71, "Rh": -2.13, "Ga": -1.76}, "charges_of_unlike_sites_e": {"La1": 0.62, "La2": 0.75, "La3": 0.76, "La4": 0.69}, "mean_basin_volumes_Å3": {"La": 29.2, "Rh": 32.4, "Ga": 33.1}}, "ground_state": {"method": "r²SCAN", "program": "our DFT code", "energy_above_hull_meV_per_atom": 39, "magnetic_order": "none"}, "run_times": {"this_property": ["Our DFT code, r²SCAN single point with Bader charges (11 atoms, 280 k-points): 23 s on 16 vCPUs (AMD EPYC)."]}}